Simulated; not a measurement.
{"material": "amorphous SiO₂/largely crystalline HfO₂ with an oxide layer of 50% Al and 50% In", "family": "dipole layers between amorphous silica and largely crystalline hafnia", "design": {"dopant": "Al", "codopant": "In", "share": 50}, "added_cations_1e14_per_cm2": {"Al": 3.63, "In": 3.63}, "method": "Learned potentials made this structure. NEP89 quenched the two films, and PET-MAD relaxed them, and then, with every mass set to 25 u, melted the middle of the stack at 5000 K, held it at 3200 K for 4.5 ps, cooled it to 1400 K in 9 ps and then to 100 K, and relaxed it. r²SCAN at 500 eV (PAW, Γ point, dipole correction) then relaxed it for up to 12 steps, towards 0.12 eV/Å. Atoms tagged 0 stayed where the potentials put them, and those tagged 2 moved as one body. The undoped stacks' and crystalline oxides' values were calculated beforehand in the DFT code, with the same PAW files. A threshold shift is the vacuum step of a blank, which is the same stack with a layer of HfO₂, less this stack's.", "check_against_measurements": "This method missed its check: for six elements, differences between mean shifts were 0.32 V off, where 0.25 was allowed and predicting no change gives 0.44. That supports a large change's direction, and not its size. The other quantities are unchecked. Measured with Al alone, in other stacks: +40 mV for each 10¹⁴/cm² (Suarez-Segovia et al., IEEE Electron Device Letters), and +0.12 V for 0.56 nm of its oxide (Zheng et al., IEEE Transactions on Electron Devices, 2022). No measured shift was compared for In.", "limits": "There is no silicon channel, gate metal or fixed charge, and the layer was put at the interface by hand. The potentials have no explicit long-range electrostatics. PET-MAD's energies favour large dipoles more than r²SCAN's do, so it probably exaggerates differences between layers. The slab's free faces can set its gap. The melt's height is fixed by an assumed volume for each oxide, which the added thickness mostly repeats.", "note": "This is one small glass. Its step scatters from glass to glass by 0.6 to 1.2 V, depending on the layer, so only the mean of many is a prediction. A state's shares are as the DFT code divides it among the atoms, and another division would give other shares.", "zero_of_the_shifts": "The blank only adds HfO₂ to HfO₂, which should shift nothing, yet its vacuum step lies 0.26 ± 0.05 V from that of the stack with no layer, for an unknown cause. So the zero of these shifts is unsure by about that much, and those from the blank were mostly more negative than the measured ones.", "threshold_shift_of_all_cells_V": {"mean": 0.037, "standard_error": 0.075, "cells": 128, "mean_from_the_stack_with_no_layer": 0.302}, "r2SCAN": {"vacuum_step_hafnia_less_silica_eV": -1.322, "slab_gap_eV": 3.475, "highest_filled_state_shares": {"O": 0.94, "Si": 0.0, "Hf": 0.04, "Al": 0.02, "In": 0.0}, "lowest_empty_state_shares": {"O": 0.55, "Si": 0.02, "Hf": 0.04, "Al": 0.02, "In": 0.37}, "threshold_shift_V": 0.548, "largest_force_left_eV_per_angstrom": 0.095, "dopants": {"Al": {"effective_coordination_number": 4.03, "oxygen_bond_angstrom": 1.793, "share_of_its_oxygens_on_Si": 0.13, "share_of_its_oxygens_on_Hf": 0.73}, "In": {"effective_coordination_number": 4.9, "oxygen_bond_angstrom": 2.123, "share_of_its_oxygens_on_Si": 0.31, "share_of_its_oxygens_on_Hf": 0.56}}, "Si_O_Si_bridges": 44, "oxygens_on_one_Si": 8, "O_O_bonds": 0}, "structure_from_the_learned_potentials": {"cell_angstrom": [10.5, 10.5, 28.0], "elements": "O O O O O O Si O O O O Si O Si O O O O O O Si Si O O O Si O O Si Si O O Si O O O Si Si O O O Si O Si O Si O O O O O Si Si Si O O Si Si O Si O Si O Si O O O Si O O O Si O O O Hf O O O Hf Hf Hf O O O Hf Hf O O O O O O O O O O O Hf O O Hf O Hf O Hf O O Hf Hf O O Hf O O Hf Hf Hf O O O O O Hf Hf Hf O O O O O O Hf O O O Hf Hf O O Hf Hf O O Al Al O O In O O In O O In O Al O O O O Al O In", "tags": "10001101011011010100010001101011110100110100101110011000110110110010001012112222121121221212222111111221211221212112211222212111121221121112221211111111111111111111", "positions_angstrom": [[0.279, 4.615, 12.62], [0.661, 9.747, 8.0], [6.392, 0.08, 5.735], [7.056, 6.276, 7.624], [10.429, 1.35, 12.631], [6.724, 4.048, 9.394], [3.548, 4.322, 8.246], [2.331, 0.436, 12.069], [1.014, 5.761, 5.377], [2.011, 8.982, 10.246], [8.412, 10.028, 13.435], [2.032, 4.522, 5.676], [4.852, 6.779, 11.274], [6.374, 10.121, 9.619], [0.21, 8.219, 5.882], [8.539, 2.155, 9.301], [8.786, 9.761, 6.724], [3.726, 5.289, 9.515], [6.623, 9.384, 8.149], [3.448, 2.837, 8.894], [7.683, 5.137, 8.555], [4.981, 8.355, 11.609], [4.848, 4.446, 7.277], [6.923, 8.059, 5.799], [3.56, 4.6, 5.024], [10.294, 6.071, 9.387], [4.68, 4.252, 11.975], [0.083, 6.417, 7.788], [1.584, 10.18, 9.247], [8.781, 2.547, 7.749], [7.588, 10.061, 10.712], [2.45, 5.428, 11.75], [2.239, 9.344, 11.822], [3.591, 8.684, 12.38], [0.452, 0.403, 5.621], [1.694, 2.882, 11.259], [10.4, 6.648, 6.178], [6.131, 1.59, 6.302], [0.609, 4.72, 9.815], [8.757, 8.12, 11.746], [1.228, 3.154, 5.227], [1.18, 4.398, 11.302], [7.602, 1.926, 6.861], [0.953, 1.858, 6.188], [0.222, 7.009, 10.667], [5.069, 4.354, 5.67], [8.697, 5.872, 9.569], [5.145, 9.27, 10.266], [7.119, 2.546, 11.555], [2.431, 1.623, 6.797], [10.278, 2.245, 7.242], [1.111, 1.402, 11.56], [7.078, 2.521, 9.952], [3.51, 1.493, 7.989], [5.62, 2.829, 5.35], [5.017, 1.381, 7.456], [7.74, 9.297, 12.145], [7.288, 3.463, 12.845], [8.871, 6.285, 5.692], [4.009, 5.419, 11.11], [0.733, 0.782, 10.083], [7.275, 6.494, 6.033], [6.273, 8.691, 12.529], [10.254, 7.684, 12.079], [2.263, 4.556, 7.288], [8.531, 4.134, 7.617], [6.121, 1.248, 9.596], [10.399, 9.663, 6.554], [6.222, 5.468, 5.278], [3.064, 0.186, 8.799], [7.389, 3.791, 18.96], [7.186, 9.444, 6.614], [9.504, 10.11, 15.918], [4.112, 10.236, 22.964], [4.141, 9.085, 18.59], [9.363, 7.839, 18.733], [9.349, 2.589, 20.962], [7.609, 7.795, 22.918], [7.614, 10.238, 22.967], [5.86, 3.836, 22.546], [5.751, 2.503, 18.795], [7.611, 1.178, 21.441], [9.383, 1.81, 17.478], [7.5, 1.252, 19.286], [4.11, 2.543, 22.914], [0.465, 0.352, 17.396], [4.115, 6.423, 21.44], [9.362, 0.059, 21.153], [9.713, 7.244, 16.887], [4.109, 4.986, 22.972], [0.647, 1.421, 19.291], [2.355, 2.582, 20.961], [0.615, 4.982, 22.976], [9.357, 7.836, 20.961], [5.864, 0.06, 21.149], [8.467, 2.846, 13.826], [4.764, 8.857, 15.844], [5.726, 6.501, 17.182], [2.485, 7.81, 18.762], [7.426, 7.32, 15.06], [2.631, 3.496, 16.633], [5.864, 9.088, 22.539], [5.857, 2.586, 20.958], [4.024, 4.928, 16.901], [7.61, 4.987, 22.976], [9.524, 3.086, 18.954], [0.905, 3.927, 18.78], [0.605, 2.54, 22.917], [9.359, 3.837, 22.551], [5.694, 7.846, 18.887], [5.863, 5.307, 21.156], [4.095, 1.423, 19.389], [7.612, 6.426, 21.446], [4.173, 6.633, 19.369], [7.586, 6.8, 19.193], [2.365, 9.085, 22.539], [0.615, 6.42, 21.444], [7.815, 0.342, 17.455], [5.79, 0.937, 17.429], [2.371, 7.832, 20.954], [7.604, 2.544, 22.919], [4.119, 7.793, 22.912], [9.363, 5.31, 21.164], [2.464, 2.616, 18.764], [4.111, 1.174, 21.439], [9.438, 1.105, 14.355], [1.495, 9.128, 17.681], [9.383, 9.767, 18.463], [0.617, 6.911, 19.274], [0.62, 7.791, 22.911], [7.986, 4.482, 15.763], [2.363, 5.304, 21.154], [9.362, 9.089, 22.544], [0.712, 1.431, 15.428], [6.955, 8.87, 17.486], [0.613, 10.232, 22.97], [7.413, 5.176, 17.541], [4.162, 10.437, 16.83], [9.302, 4.957, 18.108], [2.36, 0.056, 21.15], [0.61, 1.172, 21.444], [2.361, 3.836, 22.546], [5.889, 3.664, 16.827], [5.864, 7.835, 20.954], [7.004, 3.009, 15.48], [4.382, 3.779, 13.635], [0.88, 8.781, 12.514], [3.759, 0.987, 15.272], [0.623, 5.511, 17.326], [2.383, 1.101, 17.382], [2.578, 6.326, 17.31], [1.894, 4.925, 14.071], [10.095, 7.015, 13.594], [2.791, 3.033, 13.923], [9.167, 5.139, 14.089], [4.145, 3.896, 18.696], [2.41, 2.069, 15.444], [7.656, 4.994, 12.69], [6.023, 3.177, 13.958], [0.363, 4.998, 15.355], [7.643, 1.389, 15.676], [6.183, 7.929, 16.044], [3.98, 5.129, 14.806], [9.197, 8.26, 15.089]]}, "structure_after_r2SCAN": {"cell_angstrom": [10.5, 10.5, 28.0], "elements": "O O O O O O Si O O O O Si O Si O O O O O O Si Si O O O Si O O Si Si O O Si O O O Si Si O O O Si O Si O Si O O O O O Si Si Si O O Si Si O Si O Si O Si O O O Si O O O Si O O O Hf O O O Hf Hf Hf O O O Hf Hf O O O O O O O O O O O Hf O O Hf O Hf O Hf O O Hf Hf O O Hf O O Hf Hf Hf O O O O O Hf Hf Hf O O O O O O Hf O O O Hf Hf O O Hf Hf O O Al Al O O In O O In O O In O Al O O O O Al O In", "tags": "10001101011011010100010001101011110100110100101110011000110110110010001012112222121121221212222111111221211221212112211222212111121221121112221211111111111111111111", "positions_angstrom": [[0.247, 4.551, 12.537], [0.661, 9.747, 8.0], [6.392, 0.08, 5.735], [7.056, 6.276, 7.624], [10.43, 1.37, 12.551], [6.72, 4.039, 9.381], [3.548, 4.322, 8.246], [2.346, 0.44, 12.042], [1.014, 5.761, 5.377], [2.041, 8.968, 10.232], [8.449, 9.999, 13.363], [2.032, 4.522, 5.676], [4.834, 6.766, 11.284], [6.368, 10.104, 9.612], [0.21, 8.219, 5.882], [8.536, 2.144, 9.293], [8.786, 9.761, 6.724], [3.707, 5.314, 9.493], [6.623, 9.384, 8.149], [3.448, 2.837, 8.894], [7.683, 5.137, 8.555], [4.982, 8.341, 11.605], [4.848, 4.446, 7.277], [6.923, 8.059, 5.799], [3.56, 4.6, 5.024], [10.294, 6.058, 9.366], [4.667, 4.2, 11.881], [0.083, 6.417, 7.788], [1.595, 10.16, 9.236], [8.781, 2.547, 7.749], [7.598, 10.028, 10.679], [2.436, 5.408, 11.73], [2.257, 9.347, 11.804], [3.602, 8.693, 12.384], [0.452, 0.403, 5.621], [1.722, 2.868, 11.183], [10.4, 6.648, 6.178], [6.131, 1.59, 6.302], [0.605, 4.702, 9.766], [8.777, 8.075, 11.703], [1.228, 3.154, 5.227], [1.174, 4.368, 11.245], [7.602, 1.926, 6.861], [0.953, 1.858, 6.188], [0.261, 7.01, 10.615], [5.069, 4.354, 5.67], [8.7, 5.867, 9.57], [5.144, 9.251, 10.263], [7.112, 2.491, 11.515], [2.431, 1.623, 6.797], [10.278, 2.245, 7.242], [1.133, 1.403, 11.512], [7.066, 2.503, 9.921], [3.51, 1.493, 7.989], [5.62, 2.829, 5.35], [5.017, 1.381, 7.456], [7.756, 9.252, 12.098], [7.301, 3.437, 12.772], [8.871, 6.285, 5.692], [3.995, 5.41, 11.086], [0.735, 0.757, 10.059], [7.275, 6.494, 6.033], [6.292, 8.657, 12.504], [10.289, 7.677, 12.022], [2.263, 4.556, 7.288], [8.531, 4.134, 7.617], [6.114, 1.224, 9.578], [10.399, 9.663, 6.554], [6.222, 5.468, 5.278], [3.064, 0.186, 8.799], [7.439, 3.704, 18.83], [7.186, 9.444, 6.614], [9.532, 10.046, 15.804], [4.181, 10.146, 22.8], [4.18, 8.98, 18.354], [9.444, 7.767, 18.598], [9.418, 2.5, 20.798], [7.678, 7.706, 22.754], [7.683, 10.149, 22.803], [5.929, 3.748, 22.382], [5.804, 2.418, 18.643], [7.68, 1.089, 21.277], [9.442, 1.722, 17.299], [7.581, 1.176, 19.127], [4.179, 2.454, 22.75], [0.523, 0.253, 17.257], [4.184, 6.334, 21.276], [9.43, -0.03, 20.989], [9.747, 7.133, 16.76], [4.178, 4.897, 22.808], [0.71, 1.304, 19.125], [2.424, 2.494, 20.797], [0.684, 4.893, 22.812], [9.426, 7.748, 20.797], [5.932, -0.029, 20.985], [8.489, 2.827, 13.743], [4.856, 8.791, 15.606], [5.769, 6.426, 17.012], [2.536, 7.71, 18.601], [7.516, 7.209, 14.899], [2.689, 3.388, 16.512], [5.933, 8.999, 22.375], [5.926, 2.497, 20.794], [4.082, 4.843, 16.776], [7.679, 4.898, 22.812], [9.56, 2.971, 18.792], [0.956, 3.801, 18.621], [0.674, 2.451, 22.753], [9.428, 3.748, 22.387], [5.744, 7.776, 18.714], [5.932, 5.218, 20.992], [4.161, 1.322, 19.232], [7.68, 6.337, 21.282], [4.247, 6.545, 19.195], [7.652, 6.726, 19.023], [2.434, 8.996, 22.375], [0.684, 6.331, 21.28], [7.868, 0.253, 17.298], [5.855, 0.849, 17.288], [2.44, 7.743, 20.79], [7.673, 2.455, 22.755], [4.188, 7.704, 22.748], [9.432, 5.221, 21.0], [2.525, 2.5, 18.595], [4.18, 1.085, 21.275], [9.465, 1.076, 14.269], [1.454, 8.987, 17.571], [9.409, 9.682, 18.328], [0.684, 6.782, 19.132], [0.689, 7.702, 22.747], [8.013, 4.431, 15.653], [2.432, 5.216, 20.99], [9.431, 9.0, 22.38], [0.78, 1.318, 15.304], [7.0, 8.782, 17.294], [0.682, 10.143, 22.806], [7.474, 5.108, 17.434], [4.264, 10.358, 16.608], [9.354, 4.839, 17.973], [2.428, -0.032, 20.986], [0.679, 1.083, 21.28], [2.43, 3.747, 22.382], [5.931, 3.586, 16.712], [5.933, 7.746, 20.79], [7.041, 2.954, 15.366], [4.39, 3.69, 13.529], [0.88, 8.8, 12.477], [3.883, 0.989, 15.107], [0.67, 5.405, 17.202], [2.464, 0.957, 17.215], [2.622, 6.236, 17.152], [1.91, 4.852, 13.968], [10.17, 6.963, 13.511], [2.79, 2.965, 13.803], [9.166, 5.125, 13.992], [4.187, 3.797, 18.562], [2.462, 1.982, 15.312], [7.655, 4.965, 12.587], [6.04, 3.141, 13.871], [0.38, 4.897, 15.242], [7.669, 1.33, 15.546], [6.244, 7.825, 15.853], [4.002, 5.041, 14.698], [9.264, 8.194, 14.998]]}, "run_times": ["melt and quench of 2 cells with the learned potential PET-MAD, 64 runs (164 atoms): 1,983 to 5,738 s each on 4 vCPUs (AMD EPYC, Intel Xeon).", "r²SCAN relaxation, 128 runs (164 atoms): 97 to 1,461 s each on 16 vCPUs (AMD EPYC, Intel Xeon).", "HSE06 single point, 4 runs (164 atoms): 412 to 609 s each on 16 vCPUs (AMD EPYC)."]}